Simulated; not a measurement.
{"formula": "SrPt4P6", "space_group": "C2/c", "property": "refractive index and optical absorption", "method": {"name": "r²SCAN by independent particles, moved to HSE06's gap, without excitons, local fields, phonons or spin–orbit coupling", "program": "dft", "known_error": "In our tests on 54 crystals with direct gaps over 1.2 eV, it missed the refractive index measured below the gap by 3% on average, while Abbe numbers were about a quarter too high, and absorption near the edge was often only half the measured."}, "notes": ["If p, d or f levels of Pt form a band edge, spin–orbit coupling mixes them, which can brighten a weak or forbidden transition, though not one that parity forbids, and can shrink the spread between polarisations.", "The onsets share the error of HSE06's gap. In our tests on nine compounds of Pd, Pt or Ir without moments, none an oxide, fluoride or chloride, HSE06 missed the measured gap by 0.3 eV on average, either way.", "Coordinates of k are in the reciprocal axes of the conventional cell."], "caution": "Some of these results are doubtful; see the notes after them.", "values": {"refractive_index_at_long_wavelengths": 3.95, "electronic_permittivity": 15.6, "refractive_index_at_589_nm": 4.67, "refractive_index_at_589_nm_by_polarisation": {"at 39° from a": 4.54, "along b": 4.67, "at 40° from c": 4.79}, "birefringence_at_long_wavelengths": 0.128, "birefringence_at_589_nm": 0.255, "abbe_number": null, "onset_of_direct_absorption_at_1_per_μm_eV": 1.1, "onset_above_band_gap_eV": 0.31, "onset_of_direct_absorption_at_10_per_μm_eV": 1.8, "direct_absorption_at_589_nm_per_μm": 21, "efficiency_of_an_ideal_solar_cell_0.5_μm_thick_by_direct_absorption_percent": 20.5}, "structure": {"cell": {"a": 8.299, "b": 8.016, "c": 11.497, "beta": 90.66}, "sites": [["Sr", "4e", 0, 0.0994, 0.25], ["Pt", "4a", 0, 0, 0], ["Pt", "4b", 0, 0.5, 0], ["Pt", "8f", 0.2148, 0.2076, 0.7502], ["P", "8f", 0.1094, 0.4794, 0.6947], ["P", "8f", 0.1376, 0.2461, 0.9488], ["P", "8f", 0.2493, 0.365, 0.447]], "relaxed_in": "r²SCAN", "starting_structure": "a calculated one from the Materials Project"}, "ground_state": {"method": "r²SCAN", "program": "dft", "energy_above_hull_meV_per_atom": 0, "magnetic_order": "none"}, "notes_on_the_results": {"notes": ["Every transition is moved up by 0.24 eV, which makes the least direct gap 0.96 eV, as in HSE06. The band gap in HSE06 is 0.79 eV, and without phonons nothing is absorbed between the two.", "The transition across r²SCAN's least direct gap, at a point near k = (0.62, 0, −0.05), is weak: its Kane energy 2|p|²/m is 0.45 eV, as a mean over polarisations. The first transition at that point whose mean Kane energy is 1 eV or more lies 0.72 eV higher.", "Some polarisation reaches 1 per μm at 0.97 eV, and at 1.28 eV all of them do, a spread of 0.32 eV. The first polarisation lies at 44° from c and the last along b, 90° apart.", "Up to 8 eV, the mean ε₂, smoothed, has a peak of 21 at 3.2 eV.", "Light of 589 nm lies above the direct gap, so the index there is the real part of a complex one, which we haven't tested and which can change fast with the wavelength. The mean index rises by 0.0601 from 656 to 486 nm, for an Abbe number of 60.9, which doesn't count, since the crystal absorbs at or near those wavelengths.", "Sunlight (AM1.5G) offers 55.0 mA/cm² above the band gap of 0.79 eV, of which a film 500 nm thick on a mirror, with no reflection at its front, absorbs 44.3 by direct transitions. With only the radiative loss of a perfect absorber with that gap, a film's efficiency would be 20.5%.", "The remaining notes are on the crystal's structure and ground state.", "At its size, the gap in r²SCAN is typically 20 to 40% too narrow, by our tests, and can be under half the real one."]}, "run_times": {"this_property": ["HSE06 single point with band energies (22 atoms, 48 k-points, bands at 5 k-points): 66 s on 16 vCPUs (AMD EPYC).", "r²SCAN single point with independent-particle optics, 2 runs (22 atoms, 96 k-points): 21 s (1 k-point for the optics, 80 empty bands) and 8.2 min (127 empty bands) on 16 vCPUs (AMD EPYC).", "Together these used 2.6 vCPU-hours."]}}